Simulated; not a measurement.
{"formula": "Cs2HgPdCl6", "space_group": "I4/mmm", "property": "spin–orbit splittings at the band edges", "method": {"name": "r²SCAN with spin–orbit coupling", "program": "dft", "known_error": "In our tests on 11 semiconductors with no atom heavier than tellurium, r²SCAN's split-off energies were typically 5% under the measured ones (in Carrier and Wei, arXiv:cond-mat/0403409), while its gaps are usually too narrow, and its spin splittings have had only one test against measurement (Sakano et al., arXiv:1205.3005)."}, "notes": ["The bands, and so the gap, were made self-consistent with spin–orbit coupling, with no atom moved.", "The crystal has an inversion, which with time reversal keeps every level twofold, so no band's spins are split.", "Coordinates of k are in the reciprocal axes of the conventional cell.", "The remaining notes are on the crystal's structure and ground state.", "In our tests on compounds of Rh, Ir, Pd, Pt or Au with oxygen or a halogen, the gap in r²SCAN+rVV10 was typically 30 to 50% narrower than HSE06's, which may itself be too wide."], "structure": {"cell": {"a": 7.387, "c": 10.592}, "sites": [["Cs", "4d", 0, 0.5, 0.25], ["Hg", "2a", 0, 0, 0], ["Pd", "2b", 0, 0, 0.5], ["Cl", "4e", 0, 0, 0.2225], ["Cl", "8h", 0.2775, 0.2775, 0]], "relaxed_in": "r²SCAN+rVV10", "starting_structure": "a measured one from the Crystallography Open Database"}, "values": {"r²SCAN_gap_without_the_coupling_eV": 1.12, "r²SCAN_gap_with_the_coupling_eV": 1.11, "valence_top_at": "near k = (0, 0, 0.27)", "conduction_bottom_at": "zone-boundary point k = (0.5, 0.5, 0.5)", "valence_spin_splitting_meV": 0, "valence_spin_splitting_coefficient_α_eV_Å": 0, "conduction_spin_splitting_meV": 0, "conduction_spin_splitting_coefficient_α_eV_Å": 0}, "ground_state": {"method": "r²SCAN+rVV10", "program": "dft", "energy_above_hull_meV_per_atom": 0, "magnetic_order": "none"}, "notes_on_the_results": {"notes": ["Without the coupling, neither edge is a threefold level that lies clear of the other bands, so no split-off energy is given."]}, "run_times": {"this_property": ["r²SCAN single point, 2 runs (10 atoms): 6 s (3×3×3 k-mesh) and 13 s (5×5×5 k-mesh) on 4 vCPUs (AMD EPYC).", "r²SCAN single point with band energies, 3 runs (10 atoms, 3×3×3 k-mesh): from 8 s (bands at 12 k-points) to 15 s (bands at 37 k-points) on 4 vCPUs (AMD EPYC), summing to 34 s.", "r²SCAN+SOC single point with band energies (10 atoms, 3×3×3 k-mesh, with a search for the band edges over many further k-points): 13 s on 16 vCPUs (AMD EPYC).", "Together these used 7.0 vCPU-minutes."]}}